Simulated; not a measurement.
{"formula": "Cr3IrN", "space_group": "Pm-3m", "property": "surface energy and work function", "of": {"face": "(1 1 1)", "terminations": ["Cr3Ir, with N at 1.12 Å beneath it as cut", "N, with Cr3Ir at 1.12 Å beneath it as cut"]}, "method": {"name": "r²SCAN on a slab", "program": "dft", "known_error": "In our r²SCAN tests on four faces of Fe and Ni, work functions were 0.25 to 1.0 eV too low, and Fe's mean surface energy matched measurement; other magnets' are untested."}, "notes": ["The slab was started in the crystal's magnetic order, and no other was tried at the face.", "The surface stress is rough: in our test on one face of a metal, it went from 0.8 to 1.9 N/m with the mesh and the thickness.", "The moments are sizes, for each element's outermost atoms, however deep those lie. Each is within a sphere whose radius is about 0.4 of its atom's shortest bond, so a change in that bond at the face changes the value by that alone.", "The slab's two sides differ, so its energy and stress are their means, and any pair of numbers is in the order of the terminations.", "The slab is bare and stoichiometric. A learned potential (PET-OMat) chose its cut and starting positions, from which r²SCAN relaxed it, with its middle held. A reconstruction may have been missed, and no other thickness was tried.", "The values leave out spin–orbit coupling.", "The remaining notes are on the crystal's structure and ground state.", "r²SCAN can give a metal moments that are too large, or that the real one lacks, and can choose the wrong order.", "r²SCAN puts the magnetic metals Cr, Fe and Co too low in energy beside many of their compounds, so this crystal's energy above the hull may be too high."], "caution": "The crystal's structure or ground state is in some doubt; see the notes after the results.", "values": {"mean_surface_energy_J_per_m2": 2.42, "work_function_eV": [4.65, 5.14], "mean_tensile_surface_stress_averaged_over_directions_N_per_m": 0.5, "outer_atoms_move_out_from_slab_middle_A": [{"Cr": -0.02, "Ir": -0.12}, {"N": -0.07}], "moment_within_spheres_of_topmost_atoms_μB": [{"Cr": 2.58}, {"Cr": {"least": 1.75, "greatest": 2.43}}], "their_moment_within_spheres_in_the_crystal_μB": [{"Cr": {"least": 1.8, "greatest": 2.14}}, {"Cr": {"least": 1.8, "greatest": 2.14}}]}, "structure": {"cell": {"a": 3.881}, "sites": [["Cr", "3c", 0, 0.5, 0.5], ["Ir", "1a", 0, 0, 0], ["N", "1b", 0.5, 0.5, 0.5]], "relaxed_in": "r²SCAN", "starting_structure": "a calculated one from the Materials Project", "slab": {"atoms": 25, "thickness_A": 11.2, "surface_cell": {"a": 5.48, "b": 5.49, "gamma": 60.1}}}, "ground_state": {"method": "r²SCAN", "program": "dft", "energy_above_hull_meV_per_atom": 94, "magnetic_order": "ferrimagnetic"}, "notes_on_the_results": {"notes": ["The cut breaks 23.0 Cr–Cr (2.74 to 2.75 Å), 23.0 Cr–Ir (2.74 to 2.75 Å) and 11.5 Cr–N (1.94 to 1.95 Å) bonds per nm², for the two new faces together.", "Another cut of this face gives 2.41 J/m².", "The remaining notes are on the crystal's structure and ground state.", "A non-collinear magnetic order, of which none was calculated, is likely to be lower.", "In its magnetic order, a distortion strains the crystal by up to 0.2%, which is averaged out in the structure that is given."]}, "run_times": {"this_property": ["The learned potential PET-OMat, first guess at the structure, which DFT may not use (5 atoms): 10 s on 4 vCPUs (AMD EPYC).", "The learned potential PET-OMat, screening and relaxations of candidate slabs, 3 runs (at most 96 atoms): from 48 s (1 face) to 3.6 min (7 faces) on 16 vCPUs (AMD EPYC), summing to 5.2 min.", "r²SCAN relaxation in a fixed cell (15 atoms, 100 k-points, spin-polarised, cell with vacuum, 5 steps): 5 s on one H100 GPU.", "r²SCAN single point, 3 runs (spin-polarised): from 40 s (5 atoms, 3,332 k-points) to 4.5 min (15 atoms, 196 k-points, cell with vacuum) on 4 vCPUs, summing to 6.1 min.", "r²SCAN single point (10 atoms, 1,740 k-points, spin-polarised): 5 s on one H100 GPU.", "r²SCAN relaxation in a fixed cell, 4 runs (spin-polarised, cell with vacuum): from 50 s (20 atoms, 70 k-points, 6 steps) to 3.2 min (50 atoms, 28 k-points, 8 steps) on 16 vCPUs (AMD EPYC), summing to 7.3 min.", "r²SCAN single point, 4 runs (spin-polarised, cell with vacuum): from 52 s (25 atoms, 100 k-points) to 3.2 min (50 atoms, 60 k-points) on 16 vCPUs (AMD EPYC), summing to 6.8 min.", "r²SCAN single point, 2 runs (5 atoms, spin-polarised): 59 s (3,360 k-points) and 90 s (2,900 k-points) on 4 vCPUs (AMD EPYC).", "Together these used 5.7 vCPU-hours and 10 s of an H100.", "These runs were for 5 cuts of its faces together."]}}